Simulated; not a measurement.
{"formula": "Fe2Co3Pt4", "space_group": "C2/m", "property": "electric field gradients and quadrupole couplings", "method": {"name": "r²SCAN", "program": "dft", "known_error": "These runs use the DFT code's usual PAW data, as the ground state did."}, "notes": ["The gradients are for atoms at rest. Vzz is the tensor's principal value of largest size. A coupling is the size of eQVzz/h, for the isotope's tabulated quadrupole moment Q (Stone, IAEA, INDC(NDS)-0833, 2021). A site's number counts its element's sites in the structure's order.", "Spin–orbit coupling is left out, which can move the gradients at and beside Pt. In our tests it moved some heavy elements' by next to nothing, and Bi's in Bi₂Se₃ by over half.", "The gradients are those of the magnetic state, whose order, uneven filling of the orbitals or slight distortion can give a site a gradient or an asymmetry that the structure's symmetry forbids. Where it makes a site's atoms differ, the largest is given. An NQR line leaves out the hyperfine field of that order, which would split it.", "The remaining notes are on the crystal's structure and ground state.", "r²SCAN puts the magnetic metals Cr, Fe and Co too low in energy beside many of their compounds, so one that has been made can seem unstable, most of all where that element is among its competing phases.", "r²SCAN can give a metal moments that are too large, or that the real one lacks, and can choose the wrong order."], "caution": "Some of these results are doubtful; see the notes after them.", "structure": {"cell": {"a": 8.406, "b": 3.85, "c": 7.904, "beta": 109.27}, "sites": [["Fe", "4i", 0.3226, 0, 0.7677], ["Co", "2a", 0, 0, 0], ["Co", "4i", 0.3439, 0, 0.4462], ["Pt", "4i", 0.0171, 0, 0.3365], ["Pt", "4i", 0.3369, 0, 0.1121]], "relaxed_in": "r²SCAN", "starting_structure": "a calculated one from the Alexandria database"}, "values": {"sites": {"Fe": {"Vzz_1e21_V_per_m2": 1.28, "asymmetry": 0.84}, "Co1": {"Vzz_1e21_V_per_m2": -4.7, "asymmetry": 0.14, "isotope": "59Co", "quadrupole_coupling_size_MHz": 47.8, "highest_NQR_line_MHz": 10.2}, "Co2": {"Vzz_1e21_V_per_m2": 2.92, "asymmetry": 0.08, "isotope": "59Co", "quadrupole_coupling_size_MHz": 29.6, "highest_NQR_line_MHz": 6.34}, "Pt1": {"Vzz_1e21_V_per_m2": 1.51, "asymmetry": 0.85, "Vzz_axis": "at 80° to its shortest bond (to Co)"}, "Pt2": {"Vzz_1e21_V_per_m2": 8.62, "asymmetry": 0.03, "Vzz_axis": "at 45° to its shortest bond (to Co)"}}}, "ground_state": {"method": "r²SCAN", "program": "dft", "energy_above_hull_meV_per_atom": 48, "magnetic_order": "ferromagnetic"}, "notes_on_the_results": {"notes": ["By Löwdin's projections in the DFT code, Pt1's d orbitals hold 9.06 electrons, and dxy + dx²−y² − (dxz + dyz)/2 − dz² is −0.03, with z along the axis of Vzz; Pt2's d orbitals hold 9.06 electrons, and dxy + dx²−y² − (dxz + dyz)/2 − dz² is −0.04, with z along the axis of Vzz. These counts move charge from anions to cations, so they compare only between sites with like neighbours, and to about 0.03 electron. A positive imbalance makes Vzz more positive, but uneven p orbitals, which aren't counted, often outweigh it.", "The gradient at Pt1 and Pt2 is what is left of large parts that cancel.", "At Fe, Co1 and Co2, a coarser mesh of k-points may change the gradient by up to a quarter, or by 0.04 × 10²¹ V/m² where it is small.", "We haven't compared a gradient at Pt1 and Pt2 with measurement, so the known error doesn't cover it.", "Where the asymmetry is near 1, Vzz's sign and axis say little."]}, "run_times": {"this_property": ["r²SCAN single point with electric field gradients (9 atoms, 3,456 k-points, spin-polarised): 8.0 min on 16 vCPUs (Intel Xeon).", "r²SCAN single point with electric field gradients on a coarser k-mesh as a check (9 atoms, 1,701 k-points, spin-polarised): 3.2 min on 16 vCPUs (Intel Xeon).", "r²SCAN single point (9 atoms, 756 k-points, spin-polarised): 81 s on 16 vCPUs (AMD EPYC).", "Together these used 3.4 vCPU-hours."]}}